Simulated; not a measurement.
{"formula": "CuMg2IrO6", "space_group": "P2_1/c", "property": "orbital make-up of the electronic states", "method": {"name": "r²SCAN+U (U = 3 eV on Cu), with Löwdin's projections of the states", "program": "our DFT code", "known_error": "In our tests on eleven compounds of Cr to Ni, VASP's U, which acts on other orbitals than our DFT code's, gave the d states 1 to 9 points more of the valence edge, in one made the lowest empty state another band's, and moved the d states' centre up by up to 0.4 eV and the anion's p down by up to 0.6 in the five where those were compared, while another choice of orbitals often changes a share by 10 to 60% of itself."}, "notes": ["Our DFT code projects the states on free atoms' orbitals, made orthogonal by Löwdin's method, and our own script averages over energy, so counts and shares are approximate.", "A shell's centre is the mean energy of the middle 80% of its filled states, over all its element's atoms, and its marks are the means around their 10% and 90% points. Its count includes its share of the bonds, so a formally empty shell has one too.", "What a shell has below the lowest energy that is counted, as in the 2s bands of N, O and F, is left out, so its count can be short.", "Energies are from the valence-band top, and states are counted down to −12 eV. A shell may have gaps between its marks, so its centre is a mean and needn't be a level. Weight in a distant band can pull a mark far out, and the centre too.", "The U lowers the filled states of the shell that it acts on and raises the empty ones, so these figures depend on its size.", "The shares of the highest filled and the lowest empty state are means over any states that are degenerate with them. Those within 0.3 eV can differ, since a flatter band nearby can outweigh that state.", "The rest of the states lies in shells that aren't named, such as most elements' outer s, or in no orbital, as between the atoms. Most metals' empty p shells aren't projected on, so their neighbours' counts and shares take in part of that weight.", "These states are calculated without spin–orbit coupling, which would split Ir 5d, and could mix or swap the make-up of the band edges.", "The remaining notes are on the crystal's structure and ground state.", "The ground state's two gaps alone don't show whether spin–orbit coupling has inverted the bands.", "The magnetic orders were compared without spin–orbit coupling, which is strong on Ir, and can change which is lowest.", "r²SCAN+U can choose the wrong magnetic order, or give one to a crystal that really has none.", "Where Cu is beyond divalent, the gap and the moments can be false: r²SCAN with a U gave both to LaCuO₃, whose films are paramagnetic metals (Wang et al., arXiv:2504.07369, 2025)."], "caution": "The crystal's structure or ground state is in some doubt; see the notes after the results.", "structure": {"cell": {"a": 4.849, "b": 5.119, "c": 9.607, "beta": 119.59}, "sites": [["Cu", "2a", 0, 0, 0], ["Mg", "4e", 0.204, 0.0659, 0.7438], ["Ir", "2d", 0.5, 0, 0.5], ["O", "4e", 0.1251, 0.2031, 0.4286], ["O", "4e", 0.2032, 0.7044, 0.401], ["O", "4e", 0.4638, 0.0882, 0.2981]], "relaxed_in": "r²SCAN+U (U = 3 eV on Cu)", "starting_structure": "a calculated one from the Materials Project"}, "values": {"filled_shells": {"Cu 3d": {"electrons_per_atom": 9.2, "centre_eV": -3.8, "lower_mark_eV": -5.9, "upper_mark_eV": -1.9}, "Ir 5d": {"electrons_per_atom": 6.1, "centre_eV": -5.02, "lower_mark_eV": -7.2, "upper_mark_eV": -0.6}, "O 2p": {"electrons_per_atom": 5.1, "centre_eV": -3.34, "lower_mark_eV": -6.6, "upper_mark_eV": -1.0}}, "shares_within_0.3_eV_of_the_valence_band_top_percent": {"O 2p": 65, "Ir 5d": 27, "Cu 3d": 4, "the rest": 3}, "shares_within_0.3_eV_of_the_conduction_band_bottom_percent": {"Ir 5d": 49, "O 2p": 44, "Cu 3d": 2, "the rest": 4}, "shares_of_the_highest_filled_state_percent": {"O 2p": 69, "Ir 5d": 28, "Cu 3d": 1, "the rest": 2}, "shares_of_the_lowest_empty_state_percent": {"Ir 5d": 59, "O 2p": 36, "the rest": 4}}, "ground_state": {"method": "r²SCAN+U", "program": "our DFT code", "energy_above_hull_meV_per_atom": 47, "magnetic_order": "antiferromagnetic"}, "notes_on_the_results": {"notes": ["The remaining notes are on the crystal's structure and ground state.", "The electrons with a U may settle in several states, and this is the lowest that a search found in this cell.", "The crystal has moments on Ir, which has no U, and in our tests on such compounds so narrow a gap in r²SCAN+U was typically a seventh of HSE06's."]}, "run_times": {"this_property": ["Our DFT code, r²SCAN+U single point with density of states (20 atoms, 144 k-points, 924-point k-mesh for the density of states, spin-polarised): 2.1 min on 16 vCPUs (AMD EPYC)."]}}